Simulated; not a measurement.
{"formula": "Ag3SnP7", "space_group": "P2_1/m", "property": "electric field gradients and quadrupole couplings", "method": {"name": "r²SCAN", "program": "dft", "known_error": "In our tests on 74 crystals, 83 quadrupole couplings of various elements lay typically 10% from the measured ones, and within 25% four times in five, though small ones can be far off."}, "notes": ["The gradients are for atoms at rest. Vzz is the tensor's principal value of largest size. A site's number counts its element's sites in the structure's order.", "Spin–orbit coupling is left out, which can move the gradients at and beside Sn. In our tests it moved some heavy elements' by next to nothing, and Bi's in Bi₂Se₃ by over half."], "caution": "Some of these results are doubtful; see the notes after them.", "structure": {"cell": {"a": 6.387, "b": 11.139, "c": 6.539, "beta": 108.28}, "sites": [["Ag", "2e", 0.0745, 0.25, 0.3252], ["Ag", "4f", 0.3084, 0.6033, 0.684], ["Sn", "2e", 0.6922, 0.25, 0.9569], ["P", "2e", 0.2695, 0.25, 0.7257], ["P", "4f", 0.1664, 0.081, 0.8412], ["P", "4f", 0.1958, 0.5901, 0.2833], ["P", "4f", 0.2788, 0.0888, 0.195]], "relaxed_in": "r²SCAN", "starting_structure": "a measured one from the Crystallography Open Database"}, "values": {"sites": {"Ag1": {"Vzz_1e21_V_per_m2": 2.95, "asymmetry": 0.61, "Vzz_axis": "at 38° to its shortest bond (to P)"}, "Ag2": {"Vzz_1e21_V_per_m2": 6.01, "asymmetry": 0.62, "Vzz_axis": "at 65° to its shortest bond (to P)"}, "Sn": {"Vzz_1e21_V_per_m2": -12.6, "asymmetry": 0.46}, "P1": {"Vzz_1e21_V_per_m2": 6.42, "asymmetry": 1.0}, "P2": {"Vzz_1e21_V_per_m2": -6.58, "asymmetry": 0.32}, "P3": {"Vzz_1e21_V_per_m2": -6.29, "asymmetry": 0.58}, "P4": {"Vzz_1e21_V_per_m2": -9.27, "asymmetry": 0.69}}}, "ground_state": {"method": "r²SCAN", "program": "dft", "energy_above_hull_meV_per_atom": 0, "magnetic_order": "none"}, "notes_on_the_results": {"notes": ["By Löwdin's projections, Ag1's d orbitals hold 9.79 electrons, and dxy + dx²−y² − (dxz + dyz)/2 − dz² is +0.01, with z along the axis of Vzz; Ag2's d orbitals hold 9.80 electrons, and dxy + dx²−y² − (dxz + dyz)/2 − dz² is −0.01, with z along the axis of Vzz. These counts move charge from anions to cations, so they compare only between sites with like neighbours, and to about 0.03 electron. A positive imbalance makes Vzz more positive, but uneven p orbitals, which aren't counted, often outweigh it.", "Where the asymmetry is near 1, Vzz's sign and axis say little.", "The remaining notes are on the crystal's structure and ground state.", "At its size, the gap in r²SCAN is typically 20 to 40% too narrow, by our tests, and can be under half the real one."]}, "run_times": {"this_property": ["r²SCAN single point with electric field gradients (22 atoms, 96 k-points): 14 s on 16 vCPUs (AMD EPYC).", "r²SCAN single point (22 atoms, 96 k-points): 18 s on 16 vCPUs (AMD EPYC).", "Together these used 8.5 vCPU-minutes."]}}